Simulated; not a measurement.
{"formula": "CsKCo2Cl8", "space_group": "P-1", "property": "refractive index and optical absorption", "method": {"name": "r²SCAN+U+rVV10 by independent particles, moved to HSE06's gap, without excitons, local fields, phonons or spin–orbit coupling", "program": "dft", "known_error": "We have no test on magnets, and in our tests on 54 other crystals with direct gaps over 1.2 eV, it missed the refractive index measured below the gap by 3% on average."}, "notes": ["In a magnet one shift for all transitions is crude, and those within an ion's own shell, which colour many such crystals, are missing.", "The onsets share the error of HSE06's gap. In our tests on 44 magnetic insulators of 3d metals, HSE06 missed the measured gap, mostly an edge of absorption, by 0.7 eV on average, and was usually too wide.", "The remaining notes are on the crystal's structure and ground state.", "In our tests on five chlorides and bromides, the gap in r²SCAN with a U was up to 1.5 eV too narrow.", "r²SCAN+U+rVV10 can choose the wrong magnetic order, or give one to a crystal that really has none.", "With a U, an order of the d orbitals can distort a crystal far more than it really does."], "values": {"refractive_index_at_long_wavelengths": 1.79, "electronic_permittivity": 3.2, "refractive_index_at_589_nm": 1.91, "refractive_index_at_589_nm_by_polarisation": {"at 55° from b": 1.88, "at 37° from c": 1.91, "at 48° from b": 1.92}, "birefringence_at_long_wavelengths": 0.01, "birefringence_at_589_nm": 0.036, "abbe_number": null, "onset_of_direct_absorption_at_1_per_μm_eV": 2.59, "onset_above_band_gap_eV": 0.04, "onset_of_direct_absorption_at_10_per_μm_eV": 2.93, "direct_absorption_at_589_nm_per_μm": 0, "efficiency_of_an_ideal_solar_cell_0.5_μm_thick_by_direct_absorption_percent": 9.7}, "structure": {"cell": {"a": 6.569, "b": 6.634, "c": 10.027, "alpha": 89.94, "beta": 70.88, "gamma": 61.09}, "sites": [["Cs", "1a", 0, 0, 0], ["K", "1g", 0, 0.5, 0.5], ["Co", "2i", 0.4929, 0.2526, 0.7675], ["Cl", "2i", 0.1182, 0.8331, 0.3133], ["Cl", "2i", 0.2641, 0.5602, 0.6928], ["Cl", "2i", 0.3276, 0.3371, 0.0011], ["Cl", "2i", 0.4984, 0.9446, 0.6871]], "relaxed_in": "r²SCAN+U+rVV10 (U = 2.3 eV on Co)", "starting_structure": "a calculated one from the Alexandria database"}, "ground_state": {"method": "r²SCAN+U+rVV10", "program": "dft", "energy_above_hull_meV_per_atom": 82, "magnetic_order": "antiferromagnetic"}, "notes_on_the_results": {"notes": ["Every transition is moved up by 1.06 eV, which makes the least direct gap 2.57 eV, as in HSE06. That is also its band gap, to within 0.02 eV.", "The transition across r²SCAN+U+rVV10's least direct gap is forbidden or nearly so: its Kane energy 2|p|²/m is under 0.01 eV. No transition at that point up to 3.0 eV higher has a mean Kane energy of 1 eV.", "Some polarisation reaches 1 per μm at 2.57 eV, and at 2.88 eV all of them do, a spread of 0.31 eV. The first polarisation lies at 12° from c and the last at 52° from b, 66° apart.", "Up to 10 eV, the mean ε₂, smoothed by 0.1 eV, has 5 peaks, of which the lowest in energy and the most prominent are 2.6 at 3.1 eV, 1.5 at 5.4 eV, 2.4 at 6.4 eV and 1.0 at 7.6 eV.", "The mean index rises by 0.1917 from 656 to 486 nm, for an Abbe number of 4.7, which doesn't count, since the crystal absorbs at or near those wavelengths.", "Sunlight (AM1.5G) offers 5.6 mA/cm² above the band gap of 2.55 eV, of which a film 500 nm thick on a mirror, with no reflection at its front, absorbs 4.7. With only the radiative loss of a perfect absorber with that gap, a film's efficiency would be 9.7%.", "The remaining notes are on the crystal's structure and ground state.", "The crystal's relaxation began in space group R-3 with 12 atoms in the primitive cell, and didn't keep that symmetry."]}, "run_times": {"this_property": ["HSE06 single point with band energies (24 atoms, 12 k-points, bands at 5 k-points, spin-polarised): 54 s on 32 vCPUs (AMD EPYC).", "r²SCAN+U+rVV10 single point with independent-particle optics (24 atoms, 54 k-points, 253 bands, k·p interpolation between the k-points, spin-polarised): 2.4 min on 16 vCPUs (Intel Xeon).", "r²SCAN+U+rVV10 single point with independent-particle optics (24 atoms, 54 k-points, 1 k-point for the optics, 65 empty bands, spin-polarised): 2.3 min on 16 vCPUs (Intel Xeon).", "Together these used 1.7 vCPU-hours."]}}